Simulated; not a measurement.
{"formula": "Ag2In2Te3S", "space_group": "C2", "property": "point defect", "of": {"defect": "Sr on Ag's site"}, "method": {"name": "r²SCAN+rVV10 supercell at one k-point, searched from several starting structures in PBEsol, corrected for its size, and set against HSE06's band edges", "program": "VASP 6.6.1, with our DFT code for the band edges and the permittivity, and pydefect 0.10.1 for the correction", "known_error": "Twenty donors' levels were 0.15 eV from measured ones on average, but the seven deeper than 0.1 eV were 0.4 off and the worst 1.4; formation energies were 0.5 eV off for Schottky and Frenkel pairs, nearly all in halides, and a like calculation of neutral oxygen vacancies was 0.8 eV off."}, "notes": ["Charges from +1 to −1 were calculated, in a supercell of 48 atoms whose images lie 11.8 Å apart. There, at one mean-value k-point, away from Γ, VASP relaxed eight defect structures with PBEsol, and then, with r²SCAN+rVV10, the best at each charge that the defect held. A relaxation stops, often at its first step in the second functional, once it is predicted to gain under 4 meV more in the first or 8 meV in the second, and that gain is counted. One that runs out of steps may have up to 50 meV left. The size correction (after Kumagai and Oba) uses a static permittivity of 11.6 to 12.4 by axis.", "Only the nearest neighbours are listed, so longer bonds may be left out.", "The remaining notes are on the crystal's structure and ground state.", "r²SCAN+rVV10 puts Cu's and Ag's filled d levels too high, so such a compound's gap is typically 0.6 to 1.1 eV too narrow, and can close.", "With spin–orbit coupling a gap in r²SCAN+rVV10 is usually too narrow, so it needn't be nearer the real one than the gap without."], "caution": "Some of these results are doubtful; see the notes after them.", "values": {"stable_charges": null, "transition_levels": null, "formation_energy_with_fermi_level_at_valence_band_top_eV": null, "formation_energy_with_fermi_level_in_mid_gap_eV": null}, "structure": {"cell": {"a": 13.753, "b": 6.366, "c": 6.272, "beta": 116.12}, "sites": [["Ag", "4c", 0.1113, 0, 0.8247], ["In", "4c", 0.1216, 0.4691, 0.3816], ["Te", "2a", 0, 0.735, 0], ["Te", "4c", 0.248, 0.2225, 0.2353], ["S", "2b", 0, 0.2532, 0.5]], "relaxed_in": "r²SCAN+rVV10", "starting_structure": "a calculated one, made by putting other elements into a structure from the Materials Project or the Crystallography Open Database and relaxing it with the learned potential PET-OMat"}, "ground_state": {"method": "r²SCAN+rVV10", "program": "our DFT code", "energy_above_hull_meV_per_atom": 22, "magnetic_order": "none"}, "notes_on_the_results": {"notes": ["The band edges are HSE06's, by our DFT code, 1.1 eV apart. Aligned by the mean electrostatic potential, HSE06's valence-band top lies 0.29 eV below r²SCAN+rVV10's, and its conduction-band bottom 0.18 eV above r²SCAN+rVV10's, whose gap is 0.59 eV with the supercell's settings. These values leave out spin–orbit coupling, which narrows the ground state's gap by 0.11 eV. Unless it is said below, a deep level stays put while those edges move, so its depth changes by that edge's shift.", "The defect's levels aren't settled, since at a charge of −1 the whole cell rearranged. Started from the same rearrangement, the perfect supercell gains nothing that matters in PBEsol, so the rearrangement is the defect's own, and reaches too far for this cell.", "The study goes on without counting those runs of the defect, so none of the numbers below is settled. That leaves no calculated state at a charge of −1, though one there may be stable. It may lie far lower, so any formation energy below may be far too high, and any charge beyond those that were calculated is a guess. As the Fermi level rises through the gap, the defect's charge goes from +1 to 0. (+1/0) is shallow: no deeper state of its electron was found, and a hydrogen-like model with a calculated band mass of 0.1 free-electron masses binds it by roughly 0.01 eV.", "At a charge of +1, it has 1 S at 2.79 Å and 3 Te at 3.10 to 3.21 Å, where Ag had 1 S at 2.52 Å and 3 Te at 2.77 to 2.81 Å, and lies 0.5 Å off the site.", "Formation energy, not settled: 1.52 eV with the Fermi level in mid-gap (0.99 eV at the valence-band top and 2.05 eV at the conduction-band bottom), under the conditions of growth that favour the defect most, with chemical potentials, counted from the elements at 0 K, of −4.37 eV for Sr and 0.00 eV for Ag, in equilibrium with elemental Ag, solid Ag₂Te from the Materials Project, solid AgIn₅S₈ from the Materials Project, solid AgInTe₂ from the Materials Project and solid SrIn₂S₄ from the Materials Project. These energies put the crystal 22 meV per atom above its competing phases of other formulas, which is within the functional's error, so it is taken as level with them, which narrows the chemical potentials' range or fixes them.", "At a charge of −1 at least one starting structure didn't settle, or rearranged the whole cell, and is left out.", "These further numbers aren't settled. A state at a charge of −1 isn't counted, since the whole cell rearranged. If it is counted, then by r²SCAN+rVV10's own states, at +1 and −1, the uncounted state at a charge of −1 misses being stable by 0.49 eV."]}, "run_times": {"this_property": ["Our DFT code, r²SCAN single point, 2 runs (8 atoms): 9 s (36 k-points) and 50 s (147 k-points) on 4 vCPUs.", "Our DFT code, r²SCAN single point with band energies, 3 runs (8 atoms): from 18 s (96 k-points, bands at 5 k-points) to 88 s (96 k-points, bands at 141 k-points) on 4 vCPUs, summing to 2.1 min.", "Our DFT code, HSE06 single point with band energies (8 atoms, 60 k-points, bands at 1 k-point): 2.1 min on 16 vCPUs (AMD EPYC).", "Our DFT code, HSE06 single point (8 atoms, 60 k-points): 2.0 min on 16 vCPUs (AMD EPYC).", "Our DFT code, r²SCAN DFPT Γ-point phonons, permittivity and Born charges with their ground state (8 atoms, 147 k-points, further k-points of its own for the field's response): 9.1 min on 4 vCPUs (Intel Xeon 6975P-C).", "pydefect, finite-size charge corrections, 8 runs: 2 s each on 4 vCPUs (AMD EPYC), summing to 16 s.", "Its runs, timed or not, include those on the perfect crystal, and any on an element, but not those behind its hull of competing phases."]}}